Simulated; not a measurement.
{"formula": "Ba2AgZn3Al4", "space_group": "P-4m2", "property": "plasma frequency and Fermi velocity", "method": {"name": "r²SCAN", "program": "The DFT code and BoltzTraP2 26.3.1", "known_error": "In our tests on 28 metals, its plasma frequencies missed the measured ones by 13% in the median and were mostly too high, most of all in the magnets Fe and FeSn, at 1.7 and 2.6 times the measured."}, "notes": ["BoltzTraP2 interpolated the bands from 234 irreducible k-points. The sums over the Fermi surface are at 300 K, without spin–orbit coupling. The plasma frequency is Drude's, unscreened. All electrons are taken to have one mean free path λ, which isn't calculated. Correlations that make electrons heavier are left out."], "structure": {"cell": {"a": 4.535, "c": 11.092}, "sites": [["Ba", "2g", 0, 0.5, 0.2498], ["Ag", "1a", 0, 0, 0], ["Zn", "1b", 0.5, 0.5, 0], ["Zn", "2g", 0, 0.5, 0.629], ["Al", "1c", 0.5, 0.5, 0.5], ["Al", "1d", 0, 0, 0.5], ["Al", "2g", 0, 0.5, 0.8778]], "relaxed_in": "r²SCAN", "starting_structure": "a calculated one from the Alexandria database"}, "values": {"plasma_frequency_eV": 4.59, "rms_fermi_velocity_1e5_m_per_s": 6.14, "resistivity_times_mean_free_path_1e-16_ohm_m2": 15.0, "lowest_plasma_frequency_eV": 3.82, "highest_plasma_frequency_eV": 4.92, "resistivity_times_mean_free_path_along_best_axis_1e-16_ohm_m2": 12.8, "resistivity_times_mean_free_path_along_worst_axis_1e-16_ohm_m2": 22.6}, "ground_state": {"method": "r²SCAN", "program": "dft", "energy_above_hull_meV_per_atom": 52, "magnetic_order": "none"}, "notes_on_the_results": {"notes": ["The plasma frequency is 4.92 eV in the ab plane and 3.82 along c, with a root mean square of 4.59. On their own k-mesh, these sums have 0.49 states per eV and atom at the Fermi level.", "The resistivity times λ is 12.8 × 10⁻¹⁶ Ω m² in the ab plane and 22.6 along c, with a harmonic mean of 15.0."]}, "run_times": {"this_property": ["r²SCAN single point with band energies (10 atoms, 196 k-points, bands at 42 k-points): 17 s on 4 vCPUs (AMD EPYC).", "r²SCAN single point with band energies, 4 runs (10 atoms, 196 k-points): from 13 s (bands at 234 k-points) to 21 s (bands at 320 k-points) on 16 vCPUs (AMD EPYC), summing to 66 s.", "BoltzTraP2, band interpolation and Boltzmann transport, 3 runs (10 atoms, 6 bands): from 5 s (42 irreducible k-points) to 7 s (234 irreducible k-points) on 4 vCPUs (AMD EPYC), summing to 18 s.", "Together these used 20 vCPU-minutes."]}}